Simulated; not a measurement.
{"formula": "BiInAl2S6", "space_group": "C2/c", "property": "Seebeck coefficient against doping and temperature", "of": {"carriers": "electrons"}, "method": {"name": "Boltzmann equation at a constant relaxation time, on HSE06's bands with spin–orbit coupling, as our own script fitted them to its levels and r²SCAN's", "program": "The DFT code and BoltzTraP2 26.3.1", "known_error": "In our only tests with gaps over 1 eV in r²SCAN, on three oxides and TiCoSb, whose gaps reach 2.2 eV, it fell short of all 14 measured coefficients, typically by a third."}, "notes": ["BoltzTraP2 interpolated the bands from 224 k-points that symmetry leaves distinct, and misses further points near the edges by about 1 meV.", "Each mass is that of one parabolic band with as many electrons and the same conductivity or Seebeck coefficient.", "The values without an axis are for grains of all orientations side by side. In so low a symmetry the axes are the conductivity's principal ones, which are found anew at each doping and temperature.", "While one sign of carrier conducts, the coefficient depends on how the relaxation time changes with energy, and not on its length. The second set of values has scattering in proportion to the density of states, which in doped crystals missed measurements by more, nearly always falling short, and sometimes had the wrong sign.", "The highest power factor is sought among the dopings of 10¹⁷ to 10²¹ per cm³ that give the coefficient the carriers' own sign, and leave the Fermi level within 0.5 eV of the gap.", "Doping only moves the Fermi level in the static crystal's bands, which is crude at 10²¹ per cm³. Phonon drag and polarons are left out, and whether the crystal can be so doped or so heated isn't calculated."], "caution": "The crystal's structure or ground state is in some doubt; see the notes after the results.", "values": {"net_doping_per_cm3": [1e+18, 1e+19, 1e+20, 1e+21], "seebeck_coefficient_microvolt_per_K": {"300 K": [-536, -340, -158, -40], "600 K": [-628, -430, -238, -75], "900 K": [-679, -481, -285, -103]}, "seebeck_coefficient_with_scattering_by_density_of_states_microvolt_per_K": {"300 K": [-480, -284, -108, 9], "600 K": [-565, -368, -175, -10], "900 K": [-617, -419, -223, -41]}, "seebeck_coefficient_by_axis_microvolt_per_K": {"best conducting": {"300 K": [-533, -336, -154, -32], "600 K": [-617, -419, -225, -66], "900 K": [-665, -467, -271, -97]}, "second": {"300 K": [-542, -345, -164, -35], "600 K": [-638, -440, -247, -66], "900 K": [-684, -486, -289, -92]}, "third": {"300 K": [-537, -340, -157, -61], "600 K": [-637, -439, -248, -100], "900 K": [-695, -497, -302, -125]}}, "conductivity_over_relaxation_time_1e18_per_ohm_m_s": {"300 K": [0.031, 0.31, 3.0, 19], "600 K": [0.025, 0.25, 2.4, 16], "900 K": [0.019, 0.19, 1.8, 13]}, "conductivity_over_relaxation_time_by_axis_1e18_per_ohm_m_s": {"best conducting": {"300 K": [0.044, 0.44, 4.2, 24], "600 K": [0.034, 0.34, 3.2, 19], "900 K": [0.024, 0.24, 2.3, 15]}, "second": {"300 K": [0.028, 0.28, 2.7, 20], "600 K": [0.024, 0.24, 2.3, 16], "900 K": [0.018, 0.18, 1.8, 13]}, "third": {"300 K": [0.021, 0.21, 2.0, 14], "600 K": [0.018, 0.18, 1.7, 13], "900 K": [0.014, 0.14, 1.4, 11]}}, "fermi_level_above_the_conduction_band_bottom_eV": {"300 K": [-0.1, -0.04, 0.04, 0.2], "600 K": [-0.26, -0.14, -0.01, 0.18], "900 K": [-0.45, -0.27, -0.08, 0.14]}, "conductivity_mass_in_electron_masses": {"300 K": [0.91, 0.91, 0.95, 1.5], "600 K": [1.1, 1.1, 1.2, 1.8], "900 K": [1.5, 1.5, 1.6, 2.2]}, "seebeck_mass_in_electron_masses": {"300 K": [1.4, 1.4, 1.4, 1.3], "600 K": [1.4, 1.4, 1.4, 1.3], "900 K": [1.4, 1.4, 1.4, 1.2]}, "highest_power_factor_over_relaxation_time_1e10_W_per_m_K2_s": {"300 K": 7.4, "600 K": 16, "900 K": 19}, "doping_at_that_power_factor_per_cm3": {"300 K": 1e+20, "600 K": 3e+20, "900 K": 3e+20}, "seebeck_coefficient_at_that_power_factor_microvolt_per_K": {"300 K": -140, "600 K": -167, "900 K": -185}, "gap_of_these_bands_eV": 2.1}, "structure": {"cell": {"a": 12.234, "b": 11.726, "c": 6.556, "beta": 101.14}, "sites": [["Bi", "4e", 0, 0.1017, 0.25], ["In", "4e", 0, 0.7136, 0.25], ["Al", "8f", 0.1892, 0.4137, 0.2978], ["S", "8f", 0.1226, 0.1018, 0.6537], ["S", "8f", 0.1267, 0.2598, 0.1056], ["S", "8f", 0.1386, 0.4256, 0.6134]], "relaxed_in": "r²SCAN", "starting_structure": "a calculated one from the Alexandria database"}, "ground_state": {"method": "r²SCAN", "program": "dft", "energy_above_hull_meV_per_atom": 35, "magnetic_order": "none"}, "notes_on_the_results": {"notes": ["The bands are r²SCAN's, corrected by a fit to HSE06's own levels at 35 k-points. Near the edges the fit misses a point that is left out of it by about 5 meV, on average.", "The bands have a gap of 2.10 eV, against a gap of 1.68 eV in r²SCAN with spin–orbit coupling.", "Within 0.3 eV of their bottom, the conduction bands have minima at a point near k = (0.54, 0, −0.4) (2 valleys) and at a point near k = (0.58, 0, −0.38) (2 valleys, 0.28 eV higher). Here k is in the reciprocal axes of the conventional cell. Valleys with a barrier of under 15 meV between them count as one.", "The remaining notes are on the crystal's structure and ground state.", "Spin–orbit coupling narrows the gap in r²SCAN little, if at all. In our tests on such compounds of Pb, Bi or Po, that gap was typically 20 to 30% narrower than HSE06's, which may itself be too wide."]}, "run_times": {"this_property": ["r²SCAN+SOC single point with band energies, 7 runs (20 atoms, 24 k-points): from 13 s (bands at 11 k-points) to 2.4 min (bands at 84 k-points) on 16 vCPUs, summing to 6.0 min.", "Gaussian-process model of a hybrid's correction to the bands, 3 runs: 1 to 2 s each on 4 vCPUs (AMD EPYC), summing to 5 s.", "HSE06+SOC single point with band energies, 2 runs (20 atoms, 8 k-points, light settings): 2.6 min (bands at 12 k-points) and 4.9 min (bands at 18 k-points) on 32 vCPUs (Intel Xeon).", "BoltzTraP2, band interpolation and Boltzmann transport (20 atoms, 10 bands, 224 irreducible k-points): 4 s on 4 vCPUs (AMD EPYC).", "BoltzTraP2, band interpolation and search for valleys (20 atoms, 10 bands, 224 irreducible k-points): 3 s on 4 vCPUs (AMD EPYC).", "Together these used 5.6 vCPU-hours."]}}